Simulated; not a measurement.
{"formula": "LiMgInCl6", "space_group": "P-31c", "property": "band gap", "method": {"name": "HSE06, without phonons or spin–orbit coupling, but for the values that name the coupling", "program": "dft"}, "structure": {"cell": {"a": 6.357, "c": 11.705}, "sites": [["Li", "2b", 0, 0, 0], ["Mg", "2c", "1/3", "2/3", 0.25], ["In", "2d", "2/3", "1/3", 0.25], ["Cl", "12i", 0.0032, 0.3477, 0.1289]], "relaxed_in": "r²SCAN", "starting_structure": "a calculated one from the Alexandria database"}, "values": {"band_gap_eV": 5.02, "gap_type": "direct", "valence_top_at": "Γ", "conduction_bottom_at": "Γ", "least_direct_gap_eV": 5.02, "band_gap_with_spin_orbit_eV": 5.01}, "ground_state": {"method": "r²SCAN", "program": "dft", "energy_above_hull_meV_per_atom": 16, "band_gap_eV": 4.24, "magnetic_order": "none"}, "notes_on_the_results": {"notes": ["The gap with spin–orbit coupling is HSE06's, less the 0.01 eV that the coupling takes from the gap in r²SCAN on this structure."], "on_the_method": {"known_error": "In our tests on ten ionic halides to which it gave 4 to 6 eV, HSE06 was 1.1 to 2.6 eV narrower than the measured band gap."}}, "run_times": {"this_property": ["HSE06 single point with band energies (18 atoms, 18 k-points, bands at 4 k-points): 24 s on 16 vCPUs (Intel Xeon).", "r²SCAN+SOC single point with band energies (18 atoms, 32 k-points, with a search for the band edges over many further k-points): 12 s on 16 vCPUs (Intel Xeon).", "Together these used 9.6 vCPU-minutes.", "Of these, the runs added for a study of the band edges with spin–orbit coupling (methods run: r²SCAN+SOC) used 3.2 vCPU-minutes.", "A calculation may also rest on runs that weren't added for it."]}}